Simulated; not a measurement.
{"series": "H beside N on the O site of amorphous InGa₃Zn₂O₈ in a stack of amorphous Al₂O₃ on amorphous InGa₃Zn₂O₈, by its depth at interface 1, amorphous InGa₃Zn₂O₈ under amorphous Al₂O₃", "what_changes": "its depth, and with it the local bonds and strain, which differ from site to site", "about": "These values are gathered from the members' own records, and the series may have further members that aren't given here. A pair of members is compared in the methods that have both. The methods disagree on it if two put it in opposite orders, each by more than any stated margin, and it's otherwise too close to tell if one is within that margin. Signs are counted likewise. A percentage is null where the mean size is within the margin. Agreement between methods doesn't show that they're right.", "quantities": [{"quantity": "the binding energy against the free atoms or radicals, in eV, with the Fermi level at mid-gap in amorphous InGa₃Zn₂O₈", "methods_and_checks": ["Plane-wave PAW DFT, with waves that fade out about a cutoff of 510 eV and end at 561, the one k-point (¼, ¼, ¼) and 0.01 eV of Gaussian smearing. The meta-GGA r²SCAN and the screened hybrid HSE06 each relaxed all the atoms, at a fixed lattice. The learned potential PET-MAD proposed the forms. Each defect is in its lowest held charge, and a group such as OH is whole unless a note says otherwise. A layer's band edges are calculated apart, in the same functional on a k-mesh, and lined up by the potential at its inner atoms. They are the bulk material's, and lack a thin layer's confinement, though a monolayer's are those of the lone sheet. A crystal's have r²SCAN's shift from spin–orbit coupling, which nothing else has, and a glass's lie in the tails of its bands. Against 10 measured activation energies of H₂'s reaction with dangling bonds and of the H's loss, with zero-point terms, HSE06 was 0.35 eV off on average (16% of their size). That missed our marks, but beat predicting no change between like cases. The others' mean misses were: HISS 0.36 eV (17%), r²SCAN 0.39 eV (18%). At the Si and Ge of a channel, its barriers counted from H₂ in the gas were on average 0.33 eV too low (21%), and its energies to free an H atom 0.48 eV too high (18%). Some of the measured barriers count from H₂ dissolved in the oxide, which could move that first error by 0.1 eV (6%) either way. Those are all in Si, SiGe, SiC or SiO₂, and no other material's, passivant's or step's energy was checked. r²SCAN's anharmonic X–H stretches were on average 2.6% from 12 measured ones, some of them on free surfaces. That failed our check, as it did no better between like cases than predicting no change. Against 10 measured levels of dangling bonds at Si and SiC under SiO₂, HSE06 was 0.58 eV off on average (28% of the gap). That failed our check, as it did no better between like cases than predicting no change. On Si its +1/0 levels were on average 0.31 eV too low (28%), and its 0/−1 levels 0.13 eV too high (12%). On SiC those of a C adatom over a second-layer C, which may not be the measured centre, were 2.01 eV too high (62%). Against 46 measured levels of main-group defects in bulk crystals, placed in the middle of such stacks' channels, HSE06 gave a value for 43, and was 0.13 eV off on average (7% of the gap). That missed our marks, but beat predicting no change between like cases. Against 24 measured levels of transition metals placed likewise, HSE06 was 0.18 eV off on average (13% of the gap). That passed our check. Against 9 measured levels in insulators, which are less surely assigned, HSE06 gave a value for 7, and was 0.54 eV off on average (8% of the insulator's calculated gap), mostly too low. That missed our marks, but beat predicting no change between like cases. Against 36 measured valence offsets at insulators, HSE06 was 0.73 eV off on average (36% of their size), mostly too low. That missed our marks, but beat predicting no change between like cases. HSE06's isotropic hyperfine couplings were a median of 22% from 9 measured ones. That missed our marks, but beat predicting no change between like cases."], "members": [{"member": "at a depth of 0.2 Å (O216, which was bonded to one Al, one Ga and one Zn)", "note": "At mid-gap HSE06 has the charge +3 when bare, and +3 with the passivant. Bare: In HSE06's charge +4, +3, +2 and +1 the atoms that have moved or rebonded reach nearly or right across the cell, so that form may need its own periodic images. In HSE06's charge +6, +5, +4, +3, +2 and +1 the passivant isn't bonded to N271, as it is in the rest. A level between the two sorts moves the passivant, which may have a barrier. Bare: In r²SCAN charge +5 lies 1.25 eV lower, by its relaxation alone, once the defect has moved to a site nearby, which isn't counted here. Bare: In HSE06 these atoms have left their sites in the clean stack, by up to 3.7 Å: in charge +5, Zn60 and O138; in charge +4, +3 and +2, O138. The energies and levels of such a charge include that rearrangement. Bare: In charge +5 and +1 the atoms ended in different forms in HSE06 and r²SCAN, so part of their difference is one of structure. Bare: In HSE06's charge +5 the stack has rebonded well beyond the defect, and an atom over 5 Å away has moved by over 1 Å. Its energy and levels include that rearrangement. Bare: In HSE06 the far atoms' potential fits the model of charge +5 poorly, so its correction is less sure. With the passivant: In HSE06 these atoms have left their sites in the clean stack, by up to 3.6 Å: in charge +6 and +5, Zn60 and O138; in charge +4, +3 and +2, O138. The energies and levels of such a charge include that rearrangement. With the passivant: In charge +4 the atoms ended in different forms in HSE06 and r²SCAN, so part of their difference is one of structure. With the passivant: In HSE06's charge +6, +5, +4 and +3 the stack has rebonded well beyond the defect, and an atom over 5 Å away has moved by over 1 Å. Its energy and levels include that rearrangement. With the passivant: In HSE06 the far atoms' potential fits the model of charge +6, +5 and +4 poorly, so its correction is less sure.", "HSE06": 3.52, "HISS": 3.63, "r²SCAN": 3.58}, {"member": "at a depth of 2.5 Å (O253, which was bonded to two Ga and two Zn)", "note": "At mid-gap HSE06 has the charge +5 when bare, and +6 with the passivant. Bare: In HSE06's charge +5, +4 and +3 the atoms that have moved or rebonded reach nearly or right across the cell, so that form may need its own periodic images. In HSE06's charge +6, +5, +4, +3, +2 and +1 the passivant isn't bonded to N271, as it is in the rest. A level between the two sorts moves the passivant, which may have a barrier. Bare: In r²SCAN charge +4 lies 0.28 eV lower, by its relaxation alone, once the defect has moved to a site nearby, which isn't counted here. Bare: In HSE06 these atoms have left their sites in the clean stack, by up to 3.9 Å: in charge +5, Ga18, Zn44, O74, O83 and O204; in charge +4, Zn44, O74, O83 and O204; in charge +3, Ga18, Zn44 and O83; in charge +2, Zn44 and O83; in charge +1, O83. The energies and levels of such a charge include that rearrangement. Bare: In charge +4 the atoms ended in different forms in HSE06 and r²SCAN, so part of their difference is one of structure. Bare: In HSE06 the far atoms' potential fits the model of charge +5, +4 and +3 poorly, so its correction is less sure. With the passivant: In HSE06 these atoms have left their sites in the clean stack, by up to 3.5 Å: in charge +6 and +5, N271, Ga18, Zn44, Zn60, O74 and O83; in charge +4 and +3, N271, Zn44, Zn60, O74 and O83; in charge +2, Zn44 and O83; in charge 0, Zn44. The energies and levels of such a charge include that rearrangement. With the passivant: In HSE06's charge +6, +5, +4 and +3 the stack has rebonded well beyond the defect, and an atom over 5 Å away has moved by over 1 Å. Its energy and levels include that rearrangement. With the passivant: In HSE06 the far atoms' potential fits the model of charge +6, +5, +4 and +3 poorly, so its correction is less sure.", "HSE06": 5.21, "HISS": 5.71, "r²SCAN": 4.58}, {"member": "at a depth of 6.3 Å (O224, which was bonded to two In, one Ga and one Zn)", "note": "At mid-gap HSE06 has the charge +4 when bare, and +5 with the passivant. In HSE06's charge +6, +5 and +4 the passivant isn't bonded to N271, as it is in the rest. A level between the two sorts moves the passivant, which may have a barrier. This site's other passivants may count from the higher form, so their energies needn't compare with these. Bare: In HSE06 these atoms have left their sites in the clean stack, by up to 2.8 Å: in charge +5, +4 and +3, N271, Ga17, In33, In38, Zn50, Zn54 and O117; in charge +2, N271. The energies and levels of such a charge include that rearrangement. Bare: In HSE06's charge +5, +4 and +3 the stack has rebonded well beyond the defect, and an atom over 5 Å away has moved by over 1 Å. Its energy and levels include that rearrangement. Bare: In HSE06 the far atoms' potential fits the model of charge +5, +4 and +3 poorly, so its correction is less sure. With the passivant: In HSE06 these atoms have left their sites in the clean stack, by up to 2.8 Å: in charge +6 and +5, N271, Ga17, In38, Zn50 and Zn54; in charge +4, N271, Ga17, In33, In38, Zn50 and Zn54; in charge +3, N271, In33 and In38; in charge +2, N271 and In38. The energies and levels of such a charge include that rearrangement. With the passivant: In charge +2 the atoms ended in different forms in HSE06 and r²SCAN, so part of their difference is one of structure. With the passivant: In HSE06's charge +6, +5 and +4 the stack has rebonded well beyond the defect, and an atom over 5 Å away has moved by over 1 Å. Its energy and levels include that rearrangement. With the passivant: In HSE06 the far atoms' potential fits the model of charge +6, +5, +4 and +3 poorly, so its correction is less sure. ", "HSE06": 3.93, "HISS": 4.4, "r²SCAN": 3.41}], "agreement": {"margin": 0.05, "all methods": {"on_each_member's_sign": {"agree": 3, "disagree": 0}, "on_each_pair's_order": {"agree": 2, "disagree": 1}}, "HISS against HSE06": {"on_each_member's_sign": {"agree": 3, "disagree": 0}, "on_each_pair's_order": {"agree": 3, "disagree": 0}, "mean_difference": 0.36, "mean_absolute_difference_as_percent_of_the_mean_size": 8.5, "mean_absolute_difference_in_changes_between_members_as_percent_of_their_mean_size": 23.1}, "r²SCAN against HSE06": {"on_each_member's_sign": {"agree": 3, "disagree": 0}, "on_each_pair's_order": {"agree": 2, "disagree": 1}, "mean_difference": -0.363, "mean_absolute_difference_as_percent_of_the_mean_size": 9.6, "mean_absolute_difference_in_changes_between_members_as_percent_of_their_mean_size": 40.8}}}, {"quantity": "the energy that passivation takes up, in eV, with atoms exchanged with their elements and the Fermi level at mid-gap in amorphous InGa₃Zn₂O₈", "methods_and_checks": ["Plane-wave PAW DFT, with waves that fade out about a cutoff of 510 eV and end at 561, the one k-point (¼, ¼, ¼) and 0.01 eV of Gaussian smearing. The meta-GGA r²SCAN and the screened hybrid HSE06 each relaxed all the atoms, at a fixed lattice. The learned potential PET-MAD proposed the forms. Each defect is in its lowest held charge, and a group such as OH is whole unless a note says otherwise. A layer's band edges are calculated apart, in the same functional on a k-mesh, and lined up by the potential at its inner atoms. They are the bulk material's, and lack a thin layer's confinement, though a monolayer's are those of the lone sheet. A crystal's have r²SCAN's shift from spin–orbit coupling, which nothing else has, and a glass's lie in the tails of its bands. Against 10 measured activation energies of H₂'s reaction with dangling bonds and of the H's loss, with zero-point terms, HSE06 was 0.35 eV off on average (16% of their size). That missed our marks, but beat predicting no change between like cases. The others' mean misses were: HISS 0.36 eV (17%), r²SCAN 0.39 eV (18%). At the Si and Ge of a channel, its barriers counted from H₂ in the gas were on average 0.33 eV too low (21%), and its energies to free an H atom 0.48 eV too high (18%). Some of the measured barriers count from H₂ dissolved in the oxide, which could move that first error by 0.1 eV (6%) either way. Those are all in Si, SiGe, SiC or SiO₂, and no other material's, passivant's or step's energy was checked. r²SCAN's anharmonic X–H stretches were on average 2.6% from 12 measured ones, some of them on free surfaces. That failed our check, as it did no better between like cases than predicting no change. Against 10 measured levels of dangling bonds at Si and SiC under SiO₂, HSE06 was 0.58 eV off on average (28% of the gap). That failed our check, as it did no better between like cases than predicting no change. On Si its +1/0 levels were on average 0.31 eV too low (28%), and its 0/−1 levels 0.13 eV too high (12%). On SiC those of a C adatom over a second-layer C, which may not be the measured centre, were 2.01 eV too high (62%). Against 46 measured levels of main-group defects in bulk crystals, placed in the middle of such stacks' channels, HSE06 gave a value for 43, and was 0.13 eV off on average (7% of the gap). That missed our marks, but beat predicting no change between like cases. Against 24 measured levels of transition metals placed likewise, HSE06 was 0.18 eV off on average (13% of the gap). That passed our check. Against 9 measured levels in insulators, which are less surely assigned, HSE06 gave a value for 7, and was 0.54 eV off on average (8% of the insulator's calculated gap), mostly too low. That missed our marks, but beat predicting no change between like cases. Against 36 measured valence offsets at insulators, HSE06 was 0.73 eV off on average (36% of their size), mostly too low. That missed our marks, but beat predicting no change between like cases. HSE06's isotropic hyperfine couplings were a median of 22% from 9 measured ones. That missed our marks, but beat predicting no change between like cases."], "members": [{"member": "at a depth of 0.2 Å (O216, which was bonded to one Al, one Ga and one Zn)", "note": "At mid-gap HSE06 has the charge +3 when bare, and +3 with the passivant. Bare: In HSE06's charge +4, +3, +2 and +1 the atoms that have moved or rebonded reach nearly or right across the cell, so that form may need its own periodic images. In HSE06's charge +6, +5, +4, +3, +2 and +1 the passivant isn't bonded to N271, as it is in the rest. A level between the two sorts moves the passivant, which may have a barrier. Bare: In r²SCAN charge +5 lies 1.25 eV lower, by its relaxation alone, once the defect has moved to a site nearby, which isn't counted here. Bare: In HSE06 these atoms have left their sites in the clean stack, by up to 3.7 Å: in charge +5, Zn60 and O138; in charge +4, +3 and +2, O138. The energies and levels of such a charge include that rearrangement. Bare: In charge +5 and +1 the atoms ended in different forms in HSE06 and r²SCAN, so part of their difference is one of structure. Bare: In HSE06's charge +5 the stack has rebonded well beyond the defect, and an atom over 5 Å away has moved by over 1 Å. Its energy and levels include that rearrangement. Bare: In HSE06 the far atoms' potential fits the model of charge +5 poorly, so its correction is less sure. With the passivant: In HSE06 these atoms have left their sites in the clean stack, by up to 3.6 Å: in charge +6 and +5, Zn60 and O138; in charge +4, +3 and +2, O138. The energies and levels of such a charge include that rearrangement. With the passivant: In charge +4 the atoms ended in different forms in HSE06 and r²SCAN, so part of their difference is one of structure. With the passivant: In HSE06's charge +6, +5, +4 and +3 the stack has rebonded well beyond the defect, and an atom over 5 Å away has moved by over 1 Å. Its energy and levels include that rearrangement. With the passivant: In HSE06 the far atoms' potential fits the model of charge +6, +5 and +4 poorly, so its correction is less sure.", "HSE06": -1.25, "HISS": -1.36}, {"member": "at a depth of 2.5 Å (O253, which was bonded to two Ga and two Zn)", "note": "At mid-gap HSE06 has the charge +5 when bare, and +6 with the passivant. Bare: In HSE06's charge +5, +4 and +3 the atoms that have moved or rebonded reach nearly or right across the cell, so that form may need its own periodic images. In HSE06's charge +6, +5, +4, +3, +2 and +1 the passivant isn't bonded to N271, as it is in the rest. A level between the two sorts moves the passivant, which may have a barrier. Bare: In r²SCAN charge +4 lies 0.28 eV lower, by its relaxation alone, once the defect has moved to a site nearby, which isn't counted here. Bare: In HSE06 these atoms have left their sites in the clean stack, by up to 3.9 Å: in charge +5, Ga18, Zn44, O74, O83 and O204; in charge +4, Zn44, O74, O83 and O204; in charge +3, Ga18, Zn44 and O83; in charge +2, Zn44 and O83; in charge +1, O83. The energies and levels of such a charge include that rearrangement. Bare: In charge +4 the atoms ended in different forms in HSE06 and r²SCAN, so part of their difference is one of structure. Bare: In HSE06 the far atoms' potential fits the model of charge +5, +4 and +3 poorly, so its correction is less sure. With the passivant: In HSE06 these atoms have left their sites in the clean stack, by up to 3.5 Å: in charge +6 and +5, N271, Ga18, Zn44, Zn60, O74 and O83; in charge +4 and +3, N271, Zn44, Zn60, O74 and O83; in charge +2, Zn44 and O83; in charge 0, Zn44. The energies and levels of such a charge include that rearrangement. With the passivant: In HSE06's charge +6, +5, +4 and +3 the stack has rebonded well beyond the defect, and an atom over 5 Å away has moved by over 1 Å. Its energy and levels include that rearrangement. With the passivant: In HSE06 the far atoms' potential fits the model of charge +6, +5, +4 and +3 poorly, so its correction is less sure.", "HSE06": -2.94, "HISS": -3.45, "r²SCAN": -2.25}, {"member": "at a depth of 6.3 Å (O224, which was bonded to two In, one Ga and one Zn)", "note": "At mid-gap HSE06 has the charge +4 when bare, and +5 with the passivant. In HSE06's charge +6, +5 and +4 the passivant isn't bonded to N271, as it is in the rest. A level between the two sorts moves the passivant, which may have a barrier. This site's other passivants may count from the higher form, so their energies needn't compare with these. Bare: In HSE06 these atoms have left their sites in the clean stack, by up to 2.8 Å: in charge +5, +4 and +3, N271, Ga17, In33, In38, Zn50, Zn54 and O117; in charge +2, N271. The energies and levels of such a charge include that rearrangement. Bare: In HSE06's charge +5, +4 and +3 the stack has rebonded well beyond the defect, and an atom over 5 Å away has moved by over 1 Å. Its energy and levels include that rearrangement. Bare: In HSE06 the far atoms' potential fits the model of charge +5, +4 and +3 poorly, so its correction is less sure. With the passivant: In HSE06 these atoms have left their sites in the clean stack, by up to 2.8 Å: in charge +6 and +5, N271, Ga17, In38, Zn50 and Zn54; in charge +4, N271, Ga17, In33, In38, Zn50 and Zn54; in charge +3, N271, In33 and In38; in charge +2, N271 and In38. The energies and levels of such a charge include that rearrangement. With the passivant: In charge +2 the atoms ended in different forms in HSE06 and r²SCAN, so part of their difference is one of structure. With the passivant: In HSE06's charge +6, +5 and +4 the stack has rebonded well beyond the defect, and an atom over 5 Å away has moved by over 1 Å. Its energy and levels include that rearrangement. With the passivant: In HSE06 the far atoms' potential fits the model of charge +6, +5, +4 and +3 poorly, so its correction is less sure. ", "HSE06": -1.66, "HISS": -2.13, "r²SCAN": -1.07}]}, {"quantity": "the level +6/+5 with the passivant, in eV over the valence edge of amorphous InGa₃Zn₂O₈", "methods_and_checks": ["Plane-wave PAW DFT, with waves that fade out about a cutoff of 510 eV and end at 561, the one k-point (¼, ¼, ¼) and 0.01 eV of Gaussian smearing. The meta-GGA r²SCAN and the screened hybrid HSE06 each relaxed all the atoms, at a fixed lattice. The learned potential PET-MAD proposed the forms. Each defect is in its lowest held charge, and a group such as OH is whole unless a note says otherwise. A layer's band edges are calculated apart, in the same functional on a k-mesh, and lined up by the potential at its inner atoms. They are the bulk material's, and lack a thin layer's confinement, though a monolayer's are those of the lone sheet. A crystal's have r²SCAN's shift from spin–orbit coupling, which nothing else has, and a glass's lie in the tails of its bands. Against 10 measured activation energies of H₂'s reaction with dangling bonds and of the H's loss, with zero-point terms, HSE06 was 0.35 eV off on average (16% of their size). That missed our marks, but beat predicting no change between like cases. The others' mean misses were: HISS 0.36 eV (17%), r²SCAN 0.39 eV (18%). At the Si and Ge of a channel, its barriers counted from H₂ in the gas were on average 0.33 eV too low (21%), and its energies to free an H atom 0.48 eV too high (18%). Some of the measured barriers count from H₂ dissolved in the oxide, which could move that first error by 0.1 eV (6%) either way. Those are all in Si, SiGe, SiC or SiO₂, and no other material's, passivant's or step's energy was checked. r²SCAN's anharmonic X–H stretches were on average 2.6% from 12 measured ones, some of them on free surfaces. That failed our check, as it did no better between like cases than predicting no change. Against 10 measured levels of dangling bonds at Si and SiC under SiO₂, HSE06 was 0.58 eV off on average (28% of the gap). That failed our check, as it did no better between like cases than predicting no change. On Si its +1/0 levels were on average 0.31 eV too low (28%), and its 0/−1 levels 0.13 eV too high (12%). On SiC those of a C adatom over a second-layer C, which may not be the measured centre, were 2.01 eV too high (62%). Against 46 measured levels of main-group defects in bulk crystals, placed in the middle of such stacks' channels, HSE06 gave a value for 43, and was 0.13 eV off on average (7% of the gap). That missed our marks, but beat predicting no change between like cases. Against 24 measured levels of transition metals placed likewise, HSE06 was 0.18 eV off on average (13% of the gap). That passed our check. Against 9 measured levels in insulators, which are less surely assigned, HSE06 gave a value for 7, and was 0.54 eV off on average (8% of the insulator's calculated gap), mostly too low. That missed our marks, but beat predicting no change between like cases. Against 36 measured valence offsets at insulators, HSE06 was 0.73 eV off on average (36% of their size), mostly too low. That missed our marks, but beat predicting no change between like cases. HSE06's isotropic hyperfine couplings were a median of 22% from 9 measured ones. That missed our marks, but beat predicting no change between like cases."], "members": [{"member": "at a depth of 0.2 Å (O216, which was bonded to one Al, one Ga and one Zn)", "note": "In HSE06 these two charges are never the lowest together. In HSE06's charge +6, +5, +4, +3, +2 and +1 the passivant isn't bonded to N271, as it is in the rest. A level between the two sorts moves the passivant, which may have a barrier. Bare: In r²SCAN charge +5 lies 1.25 eV lower, by its relaxation alone, once the defect has moved to a site nearby, which isn't counted here. Bare: In HSE06 these atoms have left their sites in the clean stack, by up to 3.7 Å: in charge +5, Zn60 and O138; in charge +4, +3 and +2, O138. The energies and levels of such a charge include that rearrangement. Bare: In charge +5 and +1 the atoms ended in different forms in HSE06 and r²SCAN, so part of their difference is one of structure. Bare: In HSE06's charge +5 the stack has rebonded well beyond the defect, and an atom over 5 Å away has moved by over 1 Å. Its energy and levels include that rearrangement. Bare: In HSE06 the far atoms' potential fits the model of charge +5 poorly, so its correction is less sure. With the passivant: In HSE06 these atoms have left their sites in the clean stack, by up to 3.6 Å: in charge +6 and +5, Zn60 and O138; in charge +4, +3 and +2, O138. The energies and levels of such a charge include that rearrangement. With the passivant: In charge +4 the atoms ended in different forms in HSE06 and r²SCAN, so part of their difference is one of structure. With the passivant: In HSE06's charge +6, +5, +4 and +3 the stack has rebonded well beyond the defect, and an atom over 5 Å away has moved by over 1 Å. Its energy and levels include that rearrangement. With the passivant: In HSE06 the far atoms' potential fits the model of charge +6, +5 and +4 poorly, so its correction is less sure.", "HSE06": 1.47, "HISS": 2.11, "TASK": -0.15, "r²SCAN": 0.23}, {"member": "at a depth of 2.5 Å (O253, which was bonded to two Ga and two Zn)", "note": "In HSE06 these two charges are never the lowest together. In HSE06's charge +6, +5, +4, +3, +2 and +1 the passivant isn't bonded to N271, as it is in the rest. A level between the two sorts moves the passivant, which may have a barrier. Bare: In r²SCAN charge +4 lies 0.28 eV lower, by its relaxation alone, once the defect has moved to a site nearby, which isn't counted here. Bare: In HSE06 these atoms have left their sites in the clean stack, by up to 3.9 Å: in charge +5, Ga18, Zn44, O74, O83 and O204; in charge +4, Zn44, O74, O83 and O204; in charge +3, Ga18, Zn44 and O83; in charge +2, Zn44 and O83; in charge +1, O83. The energies and levels of such a charge include that rearrangement. Bare: In charge +4 the atoms ended in different forms in HSE06 and r²SCAN, so part of their difference is one of structure. Bare: In HSE06 the far atoms' potential fits the model of charge +5, +4 and +3 poorly, so its correction is less sure. With the passivant: In HSE06 these atoms have left their sites in the clean stack, by up to 3.5 Å: in charge +6 and +5, N271, Ga18, Zn44, Zn60, O74 and O83; in charge +4 and +3, N271, Zn44, Zn60, O74 and O83; in charge +2, Zn44 and O83; in charge 0, Zn44. The energies and levels of such a charge include that rearrangement. With the passivant: In HSE06's charge +6, +5, +4 and +3 the stack has rebonded well beyond the defect, and an atom over 5 Å away has moved by over 1 Å. Its energy and levels include that rearrangement. With the passivant: In HSE06 the far atoms' potential fits the model of charge +6, +5, +4 and +3 poorly, so its correction is less sure.", "HSE06": 2.37, "HISS": 3.05, "TASK": 1.02, "r²SCAN": 1.16}, {"member": "at a depth of 6.3 Å (O224, which was bonded to two In, one Ga and one Zn)", "note": "In HSE06's charge +6, +5 and +4 the passivant isn't bonded to N271, as it is in the rest. A level between the two sorts moves the passivant, which may have a barrier. This site's other passivants may count from the higher form, so their energies needn't compare with these. Bare: In HSE06 these atoms have left their sites in the clean stack, by up to 2.8 Å: in charge +5, +4 and +3, N271, Ga17, In33, In38, Zn50, Zn54 and O117; in charge +2, N271. The energies and levels of such a charge include that rearrangement. Bare: In HSE06's charge +5, +4 and +3 the stack has rebonded well beyond the defect, and an atom over 5 Å away has moved by over 1 Å. Its energy and levels include that rearrangement. Bare: In HSE06 the far atoms' potential fits the model of charge +5, +4 and +3 poorly, so its correction is less sure. With the passivant: In HSE06 these atoms have left their sites in the clean stack, by up to 2.8 Å: in charge +6 and +5, N271, Ga17, In38, Zn50 and Zn54; in charge +4, N271, Ga17, In33, In38, Zn50 and Zn54; in charge +3, N271, In33 and In38; in charge +2, N271 and In38. The energies and levels of such a charge include that rearrangement. With the passivant: In charge +2 the atoms ended in different forms in HSE06 and r²SCAN, so part of their difference is one of structure. With the passivant: In HSE06's charge +6, +5 and +4 the stack has rebonded well beyond the defect, and an atom over 5 Å away has moved by over 1 Å. Its energy and levels include that rearrangement. With the passivant: In HSE06 the far atoms' potential fits the model of charge +6, +5, +4 and +3 poorly, so its correction is less sure. ", "HSE06": 1.12, "HISS": 1.45, "TASK": 0.45, "r²SCAN": 0.24}], "agreement": {"margin": 0.05, "HISS against HSE06": {"on_each_member's_sign": {"agree": 3, "disagree": 0}, "on_each_pair's_order": {"agree": 3, "disagree": 0}, "mean_difference": 0.55, "mean_absolute_difference_as_percent_of_the_mean_size": 33.3, "mean_absolute_difference_in_changes_between_members_as_percent_of_their_mean_size": 28.0}, "TASK against HSE06": {"on_each_member's_sign": {"agree": 2, "disagree": 1}, "on_each_pair's_order": {"agree": 2, "disagree": 1}, "mean_difference": -1.21, "mean_absolute_difference_as_percent_of_the_mean_size": 73.4, "mean_absolute_difference_in_changes_between_members_as_percent_of_their_mean_size": 76.0}, "r²SCAN against HSE06": {"on_each_member's_sign": {"agree": 3, "disagree": 0}, "on_each_pair's_order": {"agree": 2, "disagree": 0, "too_close_to_tell": 1}, "mean_difference": -1.11, "mean_absolute_difference_as_percent_of_the_mean_size": 67.1, "mean_absolute_difference_in_changes_between_members_as_percent_of_their_mean_size": 28.8}}}, {"quantity": "the level +5/+4 with the passivant, in eV over the valence edge of amorphous InGa₃Zn₂O₈", "methods_and_checks": ["Plane-wave PAW DFT, with waves that fade out about a cutoff of 510 eV and end at 561, the one k-point (¼, ¼, ¼) and 0.01 eV of Gaussian smearing. The meta-GGA r²SCAN and the screened hybrid HSE06 each relaxed all the atoms, at a fixed lattice. The learned potential PET-MAD proposed the forms. Each defect is in its lowest held charge, and a group such as OH is whole unless a note says otherwise. A layer's band edges are calculated apart, in the same functional on a k-mesh, and lined up by the potential at its inner atoms. They are the bulk material's, and lack a thin layer's confinement, though a monolayer's are those of the lone sheet. A crystal's have r²SCAN's shift from spin–orbit coupling, which nothing else has, and a glass's lie in the tails of its bands. Against 10 measured activation energies of H₂'s reaction with dangling bonds and of the H's loss, with zero-point terms, HSE06 was 0.35 eV off on average (16% of their size). That missed our marks, but beat predicting no change between like cases. The others' mean misses were: HISS 0.36 eV (17%), r²SCAN 0.39 eV (18%). At the Si and Ge of a channel, its barriers counted from H₂ in the gas were on average 0.33 eV too low (21%), and its energies to free an H atom 0.48 eV too high (18%). Some of the measured barriers count from H₂ dissolved in the oxide, which could move that first error by 0.1 eV (6%) either way. Those are all in Si, SiGe, SiC or SiO₂, and no other material's, passivant's or step's energy was checked. r²SCAN's anharmonic X–H stretches were on average 2.6% from 12 measured ones, some of them on free surfaces. That failed our check, as it did no better between like cases than predicting no change. Against 10 measured levels of dangling bonds at Si and SiC under SiO₂, HSE06 was 0.58 eV off on average (28% of the gap). That failed our check, as it did no better between like cases than predicting no change. On Si its +1/0 levels were on average 0.31 eV too low (28%), and its 0/−1 levels 0.13 eV too high (12%). On SiC those of a C adatom over a second-layer C, which may not be the measured centre, were 2.01 eV too high (62%). Against 46 measured levels of main-group defects in bulk crystals, placed in the middle of such stacks' channels, HSE06 gave a value for 43, and was 0.13 eV off on average (7% of the gap). That missed our marks, but beat predicting no change between like cases. Against 24 measured levels of transition metals placed likewise, HSE06 was 0.18 eV off on average (13% of the gap). That passed our check. Against 9 measured levels in insulators, which are less surely assigned, HSE06 gave a value for 7, and was 0.54 eV off on average (8% of the insulator's calculated gap), mostly too low. That missed our marks, but beat predicting no change between like cases. Against 36 measured valence offsets at insulators, HSE06 was 0.73 eV off on average (36% of their size), mostly too low. That missed our marks, but beat predicting no change between like cases. HSE06's isotropic hyperfine couplings were a median of 22% from 9 measured ones. That missed our marks, but beat predicting no change between like cases."], "members": [{"member": "at a depth of 0.2 Å (O216, which was bonded to one Al, one Ga and one Zn)", "note": "In HSE06 these two charges are never the lowest together. In HSE06's charge +6, +5, +4, +3, +2 and +1 the passivant isn't bonded to N271, as it is in the rest. A level between the two sorts moves the passivant, which may have a barrier. Bare: In r²SCAN charge +5 lies 1.25 eV lower, by its relaxation alone, once the defect has moved to a site nearby, which isn't counted here. Bare: In HSE06 these atoms have left their sites in the clean stack, by up to 3.7 Å: in charge +5, Zn60 and O138; in charge +4, +3 and +2, O138. The energies and levels of such a charge include that rearrangement. Bare: In charge +5 and +1 the atoms ended in different forms in HSE06 and r²SCAN, so part of their difference is one of structure. Bare: In HSE06's charge +5 the stack has rebonded well beyond the defect, and an atom over 5 Å away has moved by over 1 Å. Its energy and levels include that rearrangement. Bare: In HSE06 the far atoms' potential fits the model of charge +5 poorly, so its correction is less sure. With the passivant: In HSE06 these atoms have left their sites in the clean stack, by up to 3.6 Å: in charge +6 and +5, Zn60 and O138; in charge +4, +3 and +2, O138. The energies and levels of such a charge include that rearrangement. With the passivant: In charge +4 the atoms ended in different forms in HSE06 and r²SCAN, so part of their difference is one of structure. With the passivant: In HSE06's charge +6, +5, +4 and +3 the stack has rebonded well beyond the defect, and an atom over 5 Å away has moved by over 1 Å. Its energy and levels include that rearrangement. With the passivant: In HSE06 the far atoms' potential fits the model of charge +6, +5 and +4 poorly, so its correction is less sure.", "HSE06": 0.92, "HISS": 1.43, "TASK": -0.13, "r²SCAN": -0.27}, {"member": "at a depth of 2.5 Å (O253, which was bonded to two Ga and two Zn)", "note": "In HSE06 these two charges are never the lowest together. In HSE06's charge +6, +5, +4, +3, +2 and +1 the passivant isn't bonded to N271, as it is in the rest. A level between the two sorts moves the passivant, which may have a barrier. Bare: In r²SCAN charge +4 lies 0.28 eV lower, by its relaxation alone, once the defect has moved to a site nearby, which isn't counted here. Bare: In HSE06 these atoms have left their sites in the clean stack, by up to 3.9 Å: in charge +5, Ga18, Zn44, O74, O83 and O204; in charge +4, Zn44, O74, O83 and O204; in charge +3, Ga18, Zn44 and O83; in charge +2, Zn44 and O83; in charge +1, O83. The energies and levels of such a charge include that rearrangement. Bare: In charge +4 the atoms ended in different forms in HSE06 and r²SCAN, so part of their difference is one of structure. Bare: In HSE06 the far atoms' potential fits the model of charge +5, +4 and +3 poorly, so its correction is less sure. With the passivant: In HSE06 these atoms have left their sites in the clean stack, by up to 3.5 Å: in charge +6 and +5, N271, Ga18, Zn44, Zn60, O74 and O83; in charge +4 and +3, N271, Zn44, Zn60, O74 and O83; in charge +2, Zn44 and O83; in charge 0, Zn44. The energies and levels of such a charge include that rearrangement. With the passivant: In HSE06's charge +6, +5, +4 and +3 the stack has rebonded well beyond the defect, and an atom over 5 Å away has moved by over 1 Å. Its energy and levels include that rearrangement. With the passivant: In HSE06 the far atoms' potential fits the model of charge +6, +5, +4 and +3 poorly, so its correction is less sure.", "HSE06": 1.98, "HISS": 2.42, "TASK": 1.1, "r²SCAN": 1.0}, {"member": "at a depth of 6.3 Å (O224, which was bonded to two In, one Ga and one Zn)", "note": "In HSE06's charge +6, +5 and +4 the passivant isn't bonded to N271, as it is in the rest. A level between the two sorts moves the passivant, which may have a barrier. This site's other passivants may count from the higher form, so their energies needn't compare with these. Bare: In HSE06 these atoms have left their sites in the clean stack, by up to 2.8 Å: in charge +5, +4 and +3, N271, Ga17, In33, In38, Zn50, Zn54 and O117; in charge +2, N271. The energies and levels of such a charge include that rearrangement. Bare: In HSE06's charge +5, +4 and +3 the stack has rebonded well beyond the defect, and an atom over 5 Å away has moved by over 1 Å. Its energy and levels include that rearrangement. Bare: In HSE06 the far atoms' potential fits the model of charge +5, +4 and +3 poorly, so its correction is less sure. With the passivant: In HSE06 these atoms have left their sites in the clean stack, by up to 2.8 Å: in charge +6 and +5, N271, Ga17, In38, Zn50 and Zn54; in charge +4, N271, Ga17, In33, In38, Zn50 and Zn54; in charge +3, N271, In33 and In38; in charge +2, N271 and In38. The energies and levels of such a charge include that rearrangement. With the passivant: In charge +2 the atoms ended in different forms in HSE06 and r²SCAN, so part of their difference is one of structure. With the passivant: In HSE06's charge +6, +5 and +4 the stack has rebonded well beyond the defect, and an atom over 5 Å away has moved by over 1 Å. Its energy and levels include that rearrangement. With the passivant: In HSE06 the far atoms' potential fits the model of charge +6, +5, +4 and +3 poorly, so its correction is less sure. ", "HSE06": 2.24, "HISS": 3.05, "TASK": 1.11, "r²SCAN": 1.18}], "agreement": {"margin": 0.05, "HISS against HSE06": {"on_each_member's_sign": {"agree": 3, "disagree": 0}, "on_each_pair's_order": {"agree": 3, "disagree": 0}, "mean_difference": 0.587, "mean_absolute_difference_as_percent_of_the_mean_size": 34.2, "mean_absolute_difference_in_changes_between_members_as_percent_of_their_mean_size": 28.0}, "TASK against HSE06": {"on_each_member's_sign": {"agree": 2, "disagree": 1}, "on_each_pair's_order": {"agree": 2, "disagree": 0, "too_close_to_tell": 1}, "mean_difference": -1.02, "mean_absolute_difference_as_percent_of_the_mean_size": 59.5, "mean_absolute_difference_in_changes_between_members_as_percent_of_their_mean_size": 18.9}, "r²SCAN against HSE06": {"on_each_member's_sign": {"agree": 2, "disagree": 1}, "on_each_pair's_order": {"agree": 3, "disagree": 0}, "mean_difference": -1.08, "mean_absolute_difference_as_percent_of_the_mean_size": 62.8, "mean_absolute_difference_in_changes_between_members_as_percent_of_their_mean_size": 15.9}}}, {"quantity": "the level +4/+3 with the passivant, in eV over the valence edge of amorphous InGa₃Zn₂O₈", "methods_and_checks": ["Plane-wave PAW DFT, with waves that fade out about a cutoff of 510 eV and end at 561, the one k-point (¼, ¼, ¼) and 0.01 eV of Gaussian smearing. The meta-GGA r²SCAN and the screened hybrid HSE06 each relaxed all the atoms, at a fixed lattice. The learned potential PET-MAD proposed the forms. Each defect is in its lowest held charge, and a group such as OH is whole unless a note says otherwise. A layer's band edges are calculated apart, in the same functional on a k-mesh, and lined up by the potential at its inner atoms. They are the bulk material's, and lack a thin layer's confinement, though a monolayer's are those of the lone sheet. A crystal's have r²SCAN's shift from spin–orbit coupling, which nothing else has, and a glass's lie in the tails of its bands. Against 10 measured activation energies of H₂'s reaction with dangling bonds and of the H's loss, with zero-point terms, HSE06 was 0.35 eV off on average (16% of their size). That missed our marks, but beat predicting no change between like cases. The others' mean misses were: HISS 0.36 eV (17%), r²SCAN 0.39 eV (18%). At the Si and Ge of a channel, its barriers counted from H₂ in the gas were on average 0.33 eV too low (21%), and its energies to free an H atom 0.48 eV too high (18%). Some of the measured barriers count from H₂ dissolved in the oxide, which could move that first error by 0.1 eV (6%) either way. Those are all in Si, SiGe, SiC or SiO₂, and no other material's, passivant's or step's energy was checked. r²SCAN's anharmonic X–H stretches were on average 2.6% from 12 measured ones, some of them on free surfaces. That failed our check, as it did no better between like cases than predicting no change. Against 10 measured levels of dangling bonds at Si and SiC under SiO₂, HSE06 was 0.58 eV off on average (28% of the gap). That failed our check, as it did no better between like cases than predicting no change. On Si its +1/0 levels were on average 0.31 eV too low (28%), and its 0/−1 levels 0.13 eV too high (12%). On SiC those of a C adatom over a second-layer C, which may not be the measured centre, were 2.01 eV too high (62%). Against 46 measured levels of main-group defects in bulk crystals, placed in the middle of such stacks' channels, HSE06 gave a value for 43, and was 0.13 eV off on average (7% of the gap). That missed our marks, but beat predicting no change between like cases. Against 24 measured levels of transition metals placed likewise, HSE06 was 0.18 eV off on average (13% of the gap). That passed our check. Against 9 measured levels in insulators, which are less surely assigned, HSE06 gave a value for 7, and was 0.54 eV off on average (8% of the insulator's calculated gap), mostly too low. That missed our marks, but beat predicting no change between like cases. Against 36 measured valence offsets at insulators, HSE06 was 0.73 eV off on average (36% of their size), mostly too low. That missed our marks, but beat predicting no change between like cases. HSE06's isotropic hyperfine couplings were a median of 22% from 9 measured ones. That missed our marks, but beat predicting no change between like cases."], "members": [{"member": "at a depth of 0.2 Å (O216, which was bonded to one Al, one Ga and one Zn)", "note": "In HSE06 these two charges are never the lowest together. In HSE06's charge +6, +5, +4, +3, +2 and +1 the passivant isn't bonded to N271, as it is in the rest. A level between the two sorts moves the passivant, which may have a barrier. Bare: In r²SCAN charge +5 lies 1.25 eV lower, by its relaxation alone, once the defect has moved to a site nearby, which isn't counted here. Bare: In HSE06 these atoms have left their sites in the clean stack, by up to 3.7 Å: in charge +5, Zn60 and O138; in charge +4, +3 and +2, O138. The energies and levels of such a charge include that rearrangement. Bare: In charge +5 and +1 the atoms ended in different forms in HSE06 and r²SCAN, so part of their difference is one of structure. Bare: In HSE06's charge +5 the stack has rebonded well beyond the defect, and an atom over 5 Å away has moved by over 1 Å. Its energy and levels include that rearrangement. Bare: In HSE06 the far atoms' potential fits the model of charge +5 poorly, so its correction is less sure. With the passivant: In HSE06 these atoms have left their sites in the clean stack, by up to 3.6 Å: in charge +6 and +5, Zn60 and O138; in charge +4, +3 and +2, O138. The energies and levels of such a charge include that rearrangement. With the passivant: In charge +4 the atoms ended in different forms in HSE06 and r²SCAN, so part of their difference is one of structure. With the passivant: In HSE06's charge +6, +5, +4 and +3 the stack has rebonded well beyond the defect, and an atom over 5 Å away has moved by over 1 Å. Its energy and levels include that rearrangement. With the passivant: In HSE06 the far atoms' potential fits the model of charge +6, +5 and +4 poorly, so its correction is less sure.", "HSE06": 0.95, "HISS": 1.42, "TASK": 0.27, "r²SCAN": 0.3}, {"member": "at a depth of 2.5 Å (O253, which was bonded to two Ga and two Zn)", "note": "In HSE06 these two charges are never the lowest together. In HSE06's charge +6, +5, +4, +3, +2 and +1 the passivant isn't bonded to N271, as it is in the rest. A level between the two sorts moves the passivant, which may have a barrier. Bare: In r²SCAN charge +4 lies 0.28 eV lower, by its relaxation alone, once the defect has moved to a site nearby, which isn't counted here. Bare: In HSE06 these atoms have left their sites in the clean stack, by up to 3.9 Å: in charge +5, Ga18, Zn44, O74, O83 and O204; in charge +4, Zn44, O74, O83 and O204; in charge +3, Ga18, Zn44 and O83; in charge +2, Zn44 and O83; in charge +1, O83. The energies and levels of such a charge include that rearrangement. Bare: In charge +4 the atoms ended in different forms in HSE06 and r²SCAN, so part of their difference is one of structure. Bare: In HSE06 the far atoms' potential fits the model of charge +5, +4 and +3 poorly, so its correction is less sure. With the passivant: In HSE06 these atoms have left their sites in the clean stack, by up to 3.5 Å: in charge +6 and +5, N271, Ga18, Zn44, Zn60, O74 and O83; in charge +4 and +3, N271, Zn44, Zn60, O74 and O83; in charge +2, Zn44 and O83; in charge 0, Zn44. The energies and levels of such a charge include that rearrangement. With the passivant: In HSE06's charge +6, +5, +4 and +3 the stack has rebonded well beyond the defect, and an atom over 5 Å away has moved by over 1 Å. Its energy and levels include that rearrangement. With the passivant: In HSE06 the far atoms' potential fits the model of charge +6, +5, +4 and +3 poorly, so its correction is less sure.", "HSE06": 1.85, "HISS": 2.45, "TASK": 1.26, "r²SCAN": 0.95}, {"member": "at a depth of 6.3 Å (O224, which was bonded to two In, one Ga and one Zn)", "note": "In HSE06 these two charges are never the lowest together. In HSE06's charge +6, +5 and +4 the passivant isn't bonded to N271, as it is in the rest. A level between the two sorts moves the passivant, which may have a barrier. This site's other passivants may count from the higher form, so their energies needn't compare with these. Bare: In HSE06 these atoms have left their sites in the clean stack, by up to 2.8 Å: in charge +5, +4 and +3, N271, Ga17, In33, In38, Zn50, Zn54 and O117; in charge +2, N271. The energies and levels of such a charge include that rearrangement. Bare: In HSE06's charge +5, +4 and +3 the stack has rebonded well beyond the defect, and an atom over 5 Å away has moved by over 1 Å. Its energy and levels include that rearrangement. Bare: In HSE06 the far atoms' potential fits the model of charge +5, +4 and +3 poorly, so its correction is less sure. With the passivant: In HSE06 these atoms have left their sites in the clean stack, by up to 2.8 Å: in charge +6 and +5, N271, Ga17, In38, Zn50 and Zn54; in charge +4, N271, Ga17, In33, In38, Zn50 and Zn54; in charge +3, N271, In33 and In38; in charge +2, N271 and In38. The energies and levels of such a charge include that rearrangement. With the passivant: In charge +2 the atoms ended in different forms in HSE06 and r²SCAN, so part of their difference is one of structure. With the passivant: In HSE06's charge +6, +5 and +4 the stack has rebonded well beyond the defect, and an atom over 5 Å away has moved by over 1 Å. Its energy and levels include that rearrangement. With the passivant: In HSE06 the far atoms' potential fits the model of charge +6, +5, +4 and +3 poorly, so its correction is less sure. ", "HSE06": 3.49, "HISS": 4.13, "TASK": 1.94, "r²SCAN": 2.39}], "agreement": {"margin": 0.05, "HISS against HSE06": {"on_each_member's_sign": {"agree": 3, "disagree": 0}, "on_each_pair's_order": {"agree": 3, "disagree": 0}, "mean_difference": 0.57, "mean_absolute_difference_as_percent_of_the_mean_size": 27.2, "mean_absolute_difference_in_changes_between_members_as_percent_of_their_mean_size": 6.7}, "TASK against HSE06": {"on_each_member's_sign": {"agree": 3, "disagree": 0}, "on_each_pair's_order": {"agree": 3, "disagree": 0}, "mean_difference": -0.94, "mean_absolute_difference_as_percent_of_the_mean_size": 44.8, "mean_absolute_difference_in_changes_between_members_as_percent_of_their_mean_size": 37.8}, "r²SCAN against HSE06": {"on_each_member's_sign": {"agree": 3, "disagree": 0}, "on_each_pair's_order": {"agree": 3, "disagree": 0}, "mean_difference": -0.883, "mean_absolute_difference_as_percent_of_the_mean_size": 42.1, "mean_absolute_difference_in_changes_between_members_as_percent_of_their_mean_size": 17.7}}}, {"quantity": "the level +3/+2 with the passivant, in eV over the valence edge of amorphous InGa₃Zn₂O₈", "methods_and_checks": ["Plane-wave PAW DFT, with waves that fade out about a cutoff of 510 eV and end at 561, the one k-point (¼, ¼, ¼) and 0.01 eV of Gaussian smearing. The meta-GGA r²SCAN and the screened hybrid HSE06 each relaxed all the atoms, at a fixed lattice. The learned potential PET-MAD proposed the forms. Each defect is in its lowest held charge, and a group such as OH is whole unless a note says otherwise. A layer's band edges are calculated apart, in the same functional on a k-mesh, and lined up by the potential at its inner atoms. They are the bulk material's, and lack a thin layer's confinement, though a monolayer's are those of the lone sheet. A crystal's have r²SCAN's shift from spin–orbit coupling, which nothing else has, and a glass's lie in the tails of its bands. Against 10 measured activation energies of H₂'s reaction with dangling bonds and of the H's loss, with zero-point terms, HSE06 was 0.35 eV off on average (16% of their size). That missed our marks, but beat predicting no change between like cases. The others' mean misses were: HISS 0.36 eV (17%), r²SCAN 0.39 eV (18%). At the Si and Ge of a channel, its barriers counted from H₂ in the gas were on average 0.33 eV too low (21%), and its energies to free an H atom 0.48 eV too high (18%). Some of the measured barriers count from H₂ dissolved in the oxide, which could move that first error by 0.1 eV (6%) either way. Those are all in Si, SiGe, SiC or SiO₂, and no other material's, passivant's or step's energy was checked. r²SCAN's anharmonic X–H stretches were on average 2.6% from 12 measured ones, some of them on free surfaces. That failed our check, as it did no better between like cases than predicting no change. Against 10 measured levels of dangling bonds at Si and SiC under SiO₂, HSE06 was 0.58 eV off on average (28% of the gap). That failed our check, as it did no better between like cases than predicting no change. On Si its +1/0 levels were on average 0.31 eV too low (28%), and its 0/−1 levels 0.13 eV too high (12%). On SiC those of a C adatom over a second-layer C, which may not be the measured centre, were 2.01 eV too high (62%). Against 46 measured levels of main-group defects in bulk crystals, placed in the middle of such stacks' channels, HSE06 gave a value for 43, and was 0.13 eV off on average (7% of the gap). That missed our marks, but beat predicting no change between like cases. Against 24 measured levels of transition metals placed likewise, HSE06 was 0.18 eV off on average (13% of the gap). That passed our check. Against 9 measured levels in insulators, which are less surely assigned, HSE06 gave a value for 7, and was 0.54 eV off on average (8% of the insulator's calculated gap), mostly too low. That missed our marks, but beat predicting no change between like cases. Against 36 measured valence offsets at insulators, HSE06 was 0.73 eV off on average (36% of their size), mostly too low. That missed our marks, but beat predicting no change between like cases. HSE06's isotropic hyperfine couplings were a median of 22% from 9 measured ones. That missed our marks, but beat predicting no change between like cases."], "members": [{"member": "at a depth of 0.2 Å (O216, which was bonded to one Al, one Ga and one Zn)", "note": "In HSE06 these two charges are never the lowest together. In HSE06's charge +6, +5, +4, +3, +2 and +1 the passivant isn't bonded to N271, as it is in the rest. A level between the two sorts moves the passivant, which may have a barrier. Bare: In r²SCAN charge +5 lies 1.25 eV lower, by its relaxation alone, once the defect has moved to a site nearby, which isn't counted here. Bare: In HSE06 these atoms have left their sites in the clean stack, by up to 3.7 Å: in charge +5, Zn60 and O138; in charge +4, +3 and +2, O138. The energies and levels of such a charge include that rearrangement. Bare: In charge +5 and +1 the atoms ended in different forms in HSE06 and r²SCAN, so part of their difference is one of structure. Bare: In HSE06's charge +5 the stack has rebonded well beyond the defect, and an atom over 5 Å away has moved by over 1 Å. Its energy and levels include that rearrangement. Bare: In HSE06 the far atoms' potential fits the model of charge +5 poorly, so its correction is less sure. With the passivant: In HSE06 these atoms have left their sites in the clean stack, by up to 3.6 Å: in charge +6 and +5, Zn60 and O138; in charge +4, +3 and +2, O138. The energies and levels of such a charge include that rearrangement. With the passivant: In charge +4 the atoms ended in different forms in HSE06 and r²SCAN, so part of their difference is one of structure. With the passivant: In HSE06's charge +6, +5, +4 and +3 the stack has rebonded well beyond the defect, and an atom over 5 Å away has moved by over 1 Å. Its energy and levels include that rearrangement. With the passivant: In HSE06 the far atoms' potential fits the model of charge +6, +5 and +4 poorly, so its correction is less sure."}, {"member": "at a depth of 2.5 Å (O253, which was bonded to two Ga and two Zn)", "note": "In HSE06 these two charges are never the lowest together. In HSE06's charge +6, +5, +4, +3, +2 and +1 the passivant isn't bonded to N271, as it is in the rest. A level between the two sorts moves the passivant, which may have a barrier. Bare: In r²SCAN charge +4 lies 0.28 eV lower, by its relaxation alone, once the defect has moved to a site nearby, which isn't counted here. Bare: In HSE06 these atoms have left their sites in the clean stack, by up to 3.9 Å: in charge +5, Ga18, Zn44, O74, O83 and O204; in charge +4, Zn44, O74, O83 and O204; in charge +3, Ga18, Zn44 and O83; in charge +2, Zn44 and O83; in charge +1, O83. The energies and levels of such a charge include that rearrangement. Bare: In charge +4 the atoms ended in different forms in HSE06 and r²SCAN, so part of their difference is one of structure. Bare: In HSE06 the far atoms' potential fits the model of charge +5, +4 and +3 poorly, so its correction is less sure. With the passivant: In HSE06 these atoms have left their sites in the clean stack, by up to 3.5 Å: in charge +6 and +5, N271, Ga18, Zn44, Zn60, O74 and O83; in charge +4 and +3, N271, Zn44, Zn60, O74 and O83; in charge +2, Zn44 and O83; in charge 0, Zn44. The energies and levels of such a charge include that rearrangement. With the passivant: In HSE06's charge +6, +5, +4 and +3 the stack has rebonded well beyond the defect, and an atom over 5 Å away has moved by over 1 Å. Its energy and levels include that rearrangement. With the passivant: In HSE06 the far atoms' potential fits the model of charge +6, +5, +4 and +3 poorly, so its correction is less sure.", "HSE06": 2.22, "HISS": 2.93, "TASK": 1.36, "r²SCAN": 1.36}, {"member": "at a depth of 6.3 Å (O224, which was bonded to two In, one Ga and one Zn)", "note": "In HSE06 these two charges are never the lowest together. In HSE06's charge +6, +5 and +4 the passivant isn't bonded to N271, as it is in the rest. A level between the two sorts moves the passivant, which may have a barrier. This site's other passivants may count from the higher form, so their energies needn't compare with these. Bare: In HSE06 these atoms have left their sites in the clean stack, by up to 2.8 Å: in charge +5, +4 and +3, N271, Ga17, In33, In38, Zn50, Zn54 and O117; in charge +2, N271. The energies and levels of such a charge include that rearrangement. Bare: In HSE06's charge +5, +4 and +3 the stack has rebonded well beyond the defect, and an atom over 5 Å away has moved by over 1 Å. Its energy and levels include that rearrangement. Bare: In HSE06 the far atoms' potential fits the model of charge +5, +4 and +3 poorly, so its correction is less sure. With the passivant: In HSE06 these atoms have left their sites in the clean stack, by up to 2.8 Å: in charge +6 and +5, N271, Ga17, In38, Zn50 and Zn54; in charge +4, N271, Ga17, In33, In38, Zn50 and Zn54; in charge +3, N271, In33 and In38; in charge +2, N271 and In38. The energies and levels of such a charge include that rearrangement. With the passivant: In charge +2 the atoms ended in different forms in HSE06 and r²SCAN, so part of their difference is one of structure. With the passivant: In HSE06's charge +6, +5 and +4 the stack has rebonded well beyond the defect, and an atom over 5 Å away has moved by over 1 Å. Its energy and levels include that rearrangement. With the passivant: In HSE06 the far atoms' potential fits the model of charge +6, +5, +4 and +3 poorly, so its correction is less sure. ", "HSE06": 2.15, "HISS": 2.81, "TASK": 1.86, "r²SCAN": 1.25}]}, {"quantity": "the level +2/+1 with the passivant, in eV over the valence edge of amorphous InGa₃Zn₂O₈", "methods_and_checks": ["Plane-wave PAW DFT, with waves that fade out about a cutoff of 510 eV and end at 561, the one k-point (¼, ¼, ¼) and 0.01 eV of Gaussian smearing. The meta-GGA r²SCAN and the screened hybrid HSE06 each relaxed all the atoms, at a fixed lattice. The learned potential PET-MAD proposed the forms. Each defect is in its lowest held charge, and a group such as OH is whole unless a note says otherwise. A layer's band edges are calculated apart, in the same functional on a k-mesh, and lined up by the potential at its inner atoms. They are the bulk material's, and lack a thin layer's confinement, though a monolayer's are those of the lone sheet. A crystal's have r²SCAN's shift from spin–orbit coupling, which nothing else has, and a glass's lie in the tails of its bands. Against 10 measured activation energies of H₂'s reaction with dangling bonds and of the H's loss, with zero-point terms, HSE06 was 0.35 eV off on average (16% of their size). That missed our marks, but beat predicting no change between like cases. The others' mean misses were: HISS 0.36 eV (17%), r²SCAN 0.39 eV (18%). At the Si and Ge of a channel, its barriers counted from H₂ in the gas were on average 0.33 eV too low (21%), and its energies to free an H atom 0.48 eV too high (18%). Some of the measured barriers count from H₂ dissolved in the oxide, which could move that first error by 0.1 eV (6%) either way. Those are all in Si, SiGe, SiC or SiO₂, and no other material's, passivant's or step's energy was checked. r²SCAN's anharmonic X–H stretches were on average 2.6% from 12 measured ones, some of them on free surfaces. That failed our check, as it did no better between like cases than predicting no change. Against 10 measured levels of dangling bonds at Si and SiC under SiO₂, HSE06 was 0.58 eV off on average (28% of the gap). That failed our check, as it did no better between like cases than predicting no change. On Si its +1/0 levels were on average 0.31 eV too low (28%), and its 0/−1 levels 0.13 eV too high (12%). On SiC those of a C adatom over a second-layer C, which may not be the measured centre, were 2.01 eV too high (62%). Against 46 measured levels of main-group defects in bulk crystals, placed in the middle of such stacks' channels, HSE06 gave a value for 43, and was 0.13 eV off on average (7% of the gap). That missed our marks, but beat predicting no change between like cases. Against 24 measured levels of transition metals placed likewise, HSE06 was 0.18 eV off on average (13% of the gap). That passed our check. Against 9 measured levels in insulators, which are less surely assigned, HSE06 gave a value for 7, and was 0.54 eV off on average (8% of the insulator's calculated gap), mostly too low. That missed our marks, but beat predicting no change between like cases. Against 36 measured valence offsets at insulators, HSE06 was 0.73 eV off on average (36% of their size), mostly too low. That missed our marks, but beat predicting no change between like cases. HSE06's isotropic hyperfine couplings were a median of 22% from 9 measured ones. That missed our marks, but beat predicting no change between like cases."], "members": [{"member": "at a depth of 0.2 Å (O216, which was bonded to one Al, one Ga and one Zn)", "note": "In HSE06 these two charges are never the lowest together. In HSE06's charge +6, +5, +4, +3, +2 and +1 the passivant isn't bonded to N271, as it is in the rest. A level between the two sorts moves the passivant, which may have a barrier. Bare: In r²SCAN charge +5 lies 1.25 eV lower, by its relaxation alone, once the defect has moved to a site nearby, which isn't counted here. Bare: In HSE06 these atoms have left their sites in the clean stack, by up to 3.7 Å: in charge +5, Zn60 and O138; in charge +4, +3 and +2, O138. The energies and levels of such a charge include that rearrangement. Bare: In charge +5 and +1 the atoms ended in different forms in HSE06 and r²SCAN, so part of their difference is one of structure. Bare: In HSE06's charge +5 the stack has rebonded well beyond the defect, and an atom over 5 Å away has moved by over 1 Å. Its energy and levels include that rearrangement. Bare: In HSE06 the far atoms' potential fits the model of charge +5 poorly, so its correction is less sure. With the passivant: In HSE06 these atoms have left their sites in the clean stack, by up to 3.6 Å: in charge +6 and +5, Zn60 and O138; in charge +4, +3 and +2, O138. The energies and levels of such a charge include that rearrangement. With the passivant: In charge +4 the atoms ended in different forms in HSE06 and r²SCAN, so part of their difference is one of structure. With the passivant: In HSE06's charge +6, +5, +4 and +3 the stack has rebonded well beyond the defect, and an atom over 5 Å away has moved by over 1 Å. Its energy and levels include that rearrangement. With the passivant: In HSE06 the far atoms' potential fits the model of charge +6, +5 and +4 poorly, so its correction is less sure.", "HSE06": 2.03, "HISS": 2.59, "TASK": 0.23, "r²SCAN": 0.79}, {"member": "at a depth of 2.5 Å (O253, which was bonded to two Ga and two Zn)", "note": "In HSE06 these two charges are never the lowest together. In HSE06's charge +6, +5, +4, +3, +2 and +1 the passivant isn't bonded to N271, as it is in the rest. A level between the two sorts moves the passivant, which may have a barrier. Bare: In r²SCAN charge +4 lies 0.28 eV lower, by its relaxation alone, once the defect has moved to a site nearby, which isn't counted here. Bare: In HSE06 these atoms have left their sites in the clean stack, by up to 3.9 Å: in charge +5, Ga18, Zn44, O74, O83 and O204; in charge +4, Zn44, O74, O83 and O204; in charge +3, Ga18, Zn44 and O83; in charge +2, Zn44 and O83; in charge +1, O83. The energies and levels of such a charge include that rearrangement. Bare: In charge +4 the atoms ended in different forms in HSE06 and r²SCAN, so part of their difference is one of structure. Bare: In HSE06 the far atoms' potential fits the model of charge +5, +4 and +3 poorly, so its correction is less sure. With the passivant: In HSE06 these atoms have left their sites in the clean stack, by up to 3.5 Å: in charge +6 and +5, N271, Ga18, Zn44, Zn60, O74 and O83; in charge +4 and +3, N271, Zn44, Zn60, O74 and O83; in charge +2, Zn44 and O83; in charge 0, Zn44. The energies and levels of such a charge include that rearrangement. With the passivant: In HSE06's charge +6, +5, +4 and +3 the stack has rebonded well beyond the defect, and an atom over 5 Å away has moved by over 1 Å. Its energy and levels include that rearrangement. With the passivant: In HSE06 the far atoms' potential fits the model of charge +6, +5, +4 and +3 poorly, so its correction is less sure.", "HSE06": 2.15, "HISS": 2.6, "TASK": 0.99, "r²SCAN": 1.0}, {"member": "at a depth of 6.3 Å (O224, which was bonded to two In, one Ga and one Zn)", "note": "In HSE06 these two charges are never the lowest together. In HSE06's charge +6, +5 and +4 the passivant isn't bonded to N271, as it is in the rest. A level between the two sorts moves the passivant, which may have a barrier. This site's other passivants may count from the higher form, so their energies needn't compare with these. Bare: In HSE06 these atoms have left their sites in the clean stack, by up to 2.8 Å: in charge +5, +4 and +3, N271, Ga17, In33, In38, Zn50, Zn54 and O117; in charge +2, N271. The energies and levels of such a charge include that rearrangement. Bare: In HSE06's charge +5, +4 and +3 the stack has rebonded well beyond the defect, and an atom over 5 Å away has moved by over 1 Å. Its energy and levels include that rearrangement. Bare: In HSE06 the far atoms' potential fits the model of charge +5, +4 and +3 poorly, so its correction is less sure. With the passivant: In HSE06 these atoms have left their sites in the clean stack, by up to 2.8 Å: in charge +6 and +5, N271, Ga17, In38, Zn50 and Zn54; in charge +4, N271, Ga17, In33, In38, Zn50 and Zn54; in charge +3, N271, In33 and In38; in charge +2, N271 and In38. The energies and levels of such a charge include that rearrangement. With the passivant: In charge +2 the atoms ended in different forms in HSE06 and r²SCAN, so part of their difference is one of structure. With the passivant: In HSE06's charge +6, +5 and +4 the stack has rebonded well beyond the defect, and an atom over 5 Å away has moved by over 1 Å. Its energy and levels include that rearrangement. With the passivant: In HSE06 the far atoms' potential fits the model of charge +6, +5, +4 and +3 poorly, so its correction is less sure. ", "HSE06": 2.22, "HISS": 2.81, "TASK": 0.38, "r²SCAN": 0.96}], "agreement": {"margin": 0.05, "HISS against HSE06": {"on_each_member's_sign": {"agree": 3, "disagree": 0}, "on_each_pair's_order": {"agree": 2, "disagree": 0, "too_close_to_tell": 1}, "mean_difference": 0.533, "mean_absolute_difference_as_percent_of_the_mean_size": 25.0, "mean_absolute_difference_in_changes_between_members_as_percent_of_their_mean_size": 73.7}, "TASK against HSE06": {"on_each_member's_sign": {"agree": 3, "disagree": 0}, "on_each_pair's_order": {"agree": 2, "disagree": 1}, "mean_difference": -1.6, "mean_absolute_difference_as_percent_of_the_mean_size": 75.0, "mean_absolute_difference_in_changes_between_members_as_percent_of_their_mean_size": 357.9}, "r²SCAN against HSE06": {"on_each_member's_sign": {"agree": 3, "disagree": 0}, "on_each_pair's_order": {"agree": 2, "disagree": 0, "too_close_to_tell": 1}, "mean_difference": -1.22, "mean_absolute_difference_as_percent_of_the_mean_size": 57.0, "mean_absolute_difference_in_changes_between_members_as_percent_of_their_mean_size": 57.9}}}, {"quantity": "the level +1/0 with the passivant, in eV over the valence edge of amorphous InGa₃Zn₂O₈", "methods_and_checks": ["Plane-wave PAW DFT, with waves that fade out about a cutoff of 510 eV and end at 561, the one k-point (¼, ¼, ¼) and 0.01 eV of Gaussian smearing. The meta-GGA r²SCAN and the screened hybrid HSE06 each relaxed all the atoms, at a fixed lattice. The learned potential PET-MAD proposed the forms. Each defect is in its lowest held charge, and a group such as OH is whole unless a note says otherwise. A layer's band edges are calculated apart, in the same functional on a k-mesh, and lined up by the potential at its inner atoms. They are the bulk material's, and lack a thin layer's confinement, though a monolayer's are those of the lone sheet. A crystal's have r²SCAN's shift from spin–orbit coupling, which nothing else has, and a glass's lie in the tails of its bands. Against 10 measured activation energies of H₂'s reaction with dangling bonds and of the H's loss, with zero-point terms, HSE06 was 0.35 eV off on average (16% of their size). That missed our marks, but beat predicting no change between like cases. The others' mean misses were: HISS 0.36 eV (17%), r²SCAN 0.39 eV (18%). At the Si and Ge of a channel, its barriers counted from H₂ in the gas were on average 0.33 eV too low (21%), and its energies to free an H atom 0.48 eV too high (18%). Some of the measured barriers count from H₂ dissolved in the oxide, which could move that first error by 0.1 eV (6%) either way. Those are all in Si, SiGe, SiC or SiO₂, and no other material's, passivant's or step's energy was checked. r²SCAN's anharmonic X–H stretches were on average 2.6% from 12 measured ones, some of them on free surfaces. That failed our check, as it did no better between like cases than predicting no change. Against 10 measured levels of dangling bonds at Si and SiC under SiO₂, HSE06 was 0.58 eV off on average (28% of the gap). That failed our check, as it did no better between like cases than predicting no change. On Si its +1/0 levels were on average 0.31 eV too low (28%), and its 0/−1 levels 0.13 eV too high (12%). On SiC those of a C adatom over a second-layer C, which may not be the measured centre, were 2.01 eV too high (62%). Against 46 measured levels of main-group defects in bulk crystals, placed in the middle of such stacks' channels, HSE06 gave a value for 43, and was 0.13 eV off on average (7% of the gap). That missed our marks, but beat predicting no change between like cases. Against 24 measured levels of transition metals placed likewise, HSE06 was 0.18 eV off on average (13% of the gap). That passed our check. Against 9 measured levels in insulators, which are less surely assigned, HSE06 gave a value for 7, and was 0.54 eV off on average (8% of the insulator's calculated gap), mostly too low. That missed our marks, but beat predicting no change between like cases. Against 36 measured valence offsets at insulators, HSE06 was 0.73 eV off on average (36% of their size), mostly too low. That missed our marks, but beat predicting no change between like cases. HSE06's isotropic hyperfine couplings were a median of 22% from 9 measured ones. That missed our marks, but beat predicting no change between like cases."], "members": [{"member": "at a depth of 0.2 Å (O216, which was bonded to one Al, one Ga and one Zn)", "note": "In HSE06 these two charges are never the lowest together. In HSE06's charge +6, +5, +4, +3, +2 and +1 the passivant isn't bonded to N271, as it is in the rest. A level between the two sorts moves the passivant, which may have a barrier. Bare: In r²SCAN charge +5 lies 1.25 eV lower, by its relaxation alone, once the defect has moved to a site nearby, which isn't counted here. Bare: In HSE06 these atoms have left their sites in the clean stack, by up to 3.7 Å: in charge +5, Zn60 and O138; in charge +4, +3 and +2, O138. The energies and levels of such a charge include that rearrangement. Bare: In charge +5 and +1 the atoms ended in different forms in HSE06 and r²SCAN, so part of their difference is one of structure. Bare: In HSE06's charge +5 the stack has rebonded well beyond the defect, and an atom over 5 Å away has moved by over 1 Å. Its energy and levels include that rearrangement. Bare: In HSE06 the far atoms' potential fits the model of charge +5 poorly, so its correction is less sure. With the passivant: In HSE06 these atoms have left their sites in the clean stack, by up to 3.6 Å: in charge +6 and +5, Zn60 and O138; in charge +4, +3 and +2, O138. The energies and levels of such a charge include that rearrangement. With the passivant: In charge +4 the atoms ended in different forms in HSE06 and r²SCAN, so part of their difference is one of structure. With the passivant: In HSE06's charge +6, +5, +4 and +3 the stack has rebonded well beyond the defect, and an atom over 5 Å away has moved by over 1 Å. Its energy and levels include that rearrangement. With the passivant: In HSE06 the far atoms' potential fits the model of charge +6, +5 and +4 poorly, so its correction is less sure.", "HSE06": 1.01, "HISS": 1.55, "TASK": -0.02, "r²SCAN": 0.15}, {"member": "at a depth of 2.5 Å (O253, which was bonded to two Ga and two Zn)", "note": "In HSE06 these two charges are never the lowest together. In HSE06's charge +6, +5, +4, +3, +2 and +1 the passivant isn't bonded to N271, as it is in the rest. A level between the two sorts moves the passivant, which may have a barrier. Bare: In r²SCAN charge +4 lies 0.28 eV lower, by its relaxation alone, once the defect has moved to a site nearby, which isn't counted here. Bare: In HSE06 these atoms have left their sites in the clean stack, by up to 3.9 Å: in charge +5, Ga18, Zn44, O74, O83 and O204; in charge +4, Zn44, O74, O83 and O204; in charge +3, Ga18, Zn44 and O83; in charge +2, Zn44 and O83; in charge +1, O83. The energies and levels of such a charge include that rearrangement. Bare: In charge +4 the atoms ended in different forms in HSE06 and r²SCAN, so part of their difference is one of structure. Bare: In HSE06 the far atoms' potential fits the model of charge +5, +4 and +3 poorly, so its correction is less sure. With the passivant: In HSE06 these atoms have left their sites in the clean stack, by up to 3.5 Å: in charge +6 and +5, N271, Ga18, Zn44, Zn60, O74 and O83; in charge +4 and +3, N271, Zn44, Zn60, O74 and O83; in charge +2, Zn44 and O83; in charge 0, Zn44. The energies and levels of such a charge include that rearrangement. With the passivant: In HSE06's charge +6, +5, +4 and +3 the stack has rebonded well beyond the defect, and an atom over 5 Å away has moved by over 1 Å. Its energy and levels include that rearrangement. With the passivant: In HSE06 the far atoms' potential fits the model of charge +6, +5, +4 and +3 poorly, so its correction is less sure.", "HSE06": 0.87, "HISS": 1.37, "TASK": -0.31, "r²SCAN": -0.02}, {"member": "at a depth of 6.3 Å (O224, which was bonded to two In, one Ga and one Zn)", "note": "In HSE06 these two charges are never the lowest together. In HSE06's charge +6, +5 and +4 the passivant isn't bonded to N271, as it is in the rest. A level between the two sorts moves the passivant, which may have a barrier. This site's other passivants may count from the higher form, so their energies needn't compare with these. Bare: In HSE06 these atoms have left their sites in the clean stack, by up to 2.8 Å: in charge +5, +4 and +3, N271, Ga17, In33, In38, Zn50, Zn54 and O117; in charge +2, N271. The energies and levels of such a charge include that rearrangement. Bare: In HSE06's charge +5, +4 and +3 the stack has rebonded well beyond the defect, and an atom over 5 Å away has moved by over 1 Å. Its energy and levels include that rearrangement. Bare: In HSE06 the far atoms' potential fits the model of charge +5, +4 and +3 poorly, so its correction is less sure. With the passivant: In HSE06 these atoms have left their sites in the clean stack, by up to 2.8 Å: in charge +6 and +5, N271, Ga17, In38, Zn50 and Zn54; in charge +4, N271, Ga17, In33, In38, Zn50 and Zn54; in charge +3, N271, In33 and In38; in charge +2, N271 and In38. The energies and levels of such a charge include that rearrangement. With the passivant: In charge +2 the atoms ended in different forms in HSE06 and r²SCAN, so part of their difference is one of structure. With the passivant: In HSE06's charge +6, +5 and +4 the stack has rebonded well beyond the defect, and an atom over 5 Å away has moved by over 1 Å. Its energy and levels include that rearrangement. With the passivant: In HSE06 the far atoms' potential fits the model of charge +6, +5, +4 and +3 poorly, so its correction is less sure. ", "HSE06": 1.52, "HISS": 1.96, "TASK": 1.01, "r²SCAN": 0.9}], "agreement": {"margin": 0.05, "HISS against HSE06": {"on_each_member's_sign": {"agree": 3, "disagree": 0}, "on_each_pair's_order": {"agree": 3, "disagree": 0}, "mean_difference": 0.493, "mean_absolute_difference_as_percent_of_the_mean_size": 43.5, "mean_absolute_difference_in_changes_between_members_as_percent_of_their_mean_size": 15.4}, "TASK against HSE06": {"on_each_member's_sign": {"agree": 1, "disagree": 1, "too_close_to_tell": 1}, "on_each_pair's_order": {"agree": 3, "disagree": 0}, "mean_difference": -0.907, "mean_absolute_difference_as_percent_of_the_mean_size": 80.0, "mean_absolute_difference_in_changes_between_members_as_percent_of_their_mean_size": 103.1}, "r²SCAN against HSE06": {"on_each_member's_sign": {"agree": 2, "disagree": 0, "too_close_to_tell": 1}, "on_each_pair's_order": {"agree": 3, "disagree": 0}, "mean_difference": -0.79, "mean_absolute_difference_as_percent_of_the_mean_size": 69.7, "mean_absolute_difference_in_changes_between_members_as_percent_of_their_mean_size": 41.5}}}]}